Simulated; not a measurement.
{"formula": "NbNiSb", "space_group": "Pnma", "property": "Mössbauer parameters", "of": {"nucleus": "121Sb"}, "method": {"name": "r²SCAN", "program": "dft", "known_error": "In our tests its isomer shifts missed 16 measured ones by 0.5 mm/s on average, and its quadrupole couplings missed 83 measured ones of various elements, three of them Sb's, by 10% in the median."}, "notes": ["The parameters are for atoms at rest. Velocities are for the γ ray of 37.13 keV. The coupling is eQVzz, for the ground level's tabulated quadrupole moment Q of −543 mb (Stone, IAEA, INDC(NDS)-0833, 2021).", "The isomer shift is against InSb, from the density at the nucleus by a straight line that is fitted to the measured shifts of 16 sites. In our tests that line put InSb itself at +0.47 mm/s, and not at zero. How well it ranks similar crystals hasn't been tested.", "Spin–orbit coupling is left out, which can move the gradients at and beside Sb. In our tests it moved some heavy elements' by next to nothing, and Bi's in Bi₂Se₃ by over half."], "structure": {"cell": {"a": 6.644, "b": 3.849, "c": 7.763}, "sites": [["Nb", "4c", 0.0032, 0.25, 0.1575], ["Ni", "4c", 0.1948, 0.25, 0.5984], ["Sb", "4c", 0.3145, 0.25, 0.8979]], "relaxed_in": "r²SCAN", "starting_structure": "a calculated one from the Alexandria database"}, "values": {"sites": {"Sb": {"isomer_shift_mm_per_s": 2.99, "quadrupole_coupling_mm_per_s": -2.96, "Vzz_1e21_V_per_m2": 6.76, "asymmetry": 0.01, "Vzz_axis": "at 22° to its shortest bond (to Ni)"}}}, "ground_state": {"method": "r²SCAN", "program": "dft", "energy_above_hull_meV_per_atom": 90, "magnetic_order": "none"}, "notes_on_the_results": {"notes": ["By Löwdin's projections, Sb's valence shell holds 1.47 s and 3.63 p electrons, of which the p orbital along the axis of Vzz holds 1.17 electrons, and the two across it 1.23 each on average. These counts move charge from anions to cations, so they compare only between sites with like neighbours, and to about 0.03 electron. In our tests an imbalance of under 0.2 electron followed the gradient poorly. In a few test crystals an s electron was worth about −19 mm/s of shift, and a p electron +1."]}, "run_times": {"this_property": ["r²SCAN single point with electric field gradients, 2 runs (12 atoms): 9 s (480 k-points) and 13 s (924 k-points) on 16 vCPUs (AMD EPYC).", "r²SCAN single point (12 atoms, 480 k-points): 11 s on 16 vCPUs (AMD EPYC).", "Together these used 8.8 vCPU-minutes."]}}